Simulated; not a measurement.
{"formula": "C16H13IN2S", "space_group": "P-1", "property": "band gap", "method": {"name": "HSE06, without phonons or spin–orbit coupling, but for the values that name the coupling", "program": "dft", "known_error": ""}, "notes": ["The change that spin–orbit coupling makes to the gap is from HSE06 made self-consistent with it.", "Coordinates of k are in the reciprocal axes of the conventional cell."], "structure": {"cell": {"a": 7.41, "b": 9.622, "c": 11.459, "alpha": 91.19, "beta": 106.23, "gamma": 110.37}, "sites": [["C", "2i", 0.0237, 0.3169, 0.0078], ["C", "2i", 0.0247, 0.1931, 0.1886], ["C", "2i", 0.1005, 0.3188, 0.1338], ["C", "2i", 0.1281, 0.9353, 0.8829], ["C", "2i", 0.1266, 0.81, 0.0647], ["C", "2i", 0.1535, 0.0831, 0.3754], ["C", "2i", 0.1727, 0.3173, 0.4], ["C", "2i", 0.2035, 0.9371, 0.0107], ["C", "2i", 0.2497, 0.1392, 0.4953], ["C", "2i", 0.3509, 0.3868, 0.6216], ["C", "2i", 0.3493, 0.6333, 0.8557], ["C", "2i", 0.3851, 0.7329, 0.77], ["C", "2i", 0.36, 0.0788, 0.0692], ["C", "2i", 0.3995, 0.1802, 0.9844], ["C", "2i", 0.4565, 0.6755, 0.9793], ["C", "2i", 0.4704, 0.1239, 0.1933], ["H", "2i", 0.0834, 0.4156, 0.966], ["H", "2i", 0.1221, 0.9753, 0.3283], ["H", "2i", 0.1551, 0.4234, 0.3838], ["H", "2i", 0.1836, 0.8096, 0.1628], ["H", "2i", 0.2211, 0.4173, 0.1898], ["H", "2i", 0.2331, 0.5224, 0.8246], ["H", "2i", 0.2485, 0.3561, 0.6771], ["H", "2i", 0.298, 0.6988, 0.6738], ["H", "2i", 0.3155, 0.0894, 0.5705], ["H", "2i", 0.3703, 0.4995, 0.5992], ["H", "2i", 0.4283, 0.5987, 0.0458], ["H", "2i", 0.4965, 0.3788, 0.6678], ["H", "2i", 0.4442, 0.0471, 0.2602], ["N", "2i", 0.1074, 0.1964, 0.3169], ["N", "2i", 0.2611, 0.2846, 0.508], ["S", "2i", 0.2494, 0.1034, 0.8345], ["I", "2i", 0.194, 0.7102, 0.4012]], "relaxed_in": "r²SCAN+rVV10", "starting_structure": "a measured one from the Crystallography Open Database"}, "values": {"band_gap_eV": 3.46, "gap_type": "indirect", "valence_top_at": "zone-boundary point k = (0, 0, 0.5)", "conduction_bottom_at": "zone-boundary point k = (0.5, 0, 0)", "least_direct_gap_eV": 3.51, "least_direct_gap_at": "zone-boundary point k = (0.5, 0, 0)", "band_gap_with_spin_orbit_eV": 3.21, "least_direct_gap_with_spin_orbit_eV": 3.27}, "ground_state": {"method": "r²SCAN+rVV10", "program": "dft", "energy_above_hull_meV_per_atom": 195, "band_gap_eV": 2.75, "band_gap_with_spin_orbit_eV": 2.52, "magnetic_order": "none"}, "run_times": {"this_property": ["HSE06 single point with band energies, 2 runs (66 atoms): 20 s (8 k-points, bands at 1 k-point) and 21 s (12 k-points, bands at 6 k-points) on 32 vCPUs (AMD EPYC).", "HSE06+SOC single point with band energies (66 atoms, 8 k-points, bands at 1 k-point): 1.9 min on 32 vCPUs (Intel Xeon).", "Together these used 83 vCPU-minutes."]}}